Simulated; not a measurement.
{"formula": "KGdGeS4", "space_group": "P2_1", "property": "electric field gradients and quadrupole couplings", "method": {"name": "r²SCAN+rVV10", "program": "dft", "known_error": "In our tests on 74 crystals, none a known magnet or with a U, 83 quadrupole couplings lay typically 10% from the measured ones, but small ones can be far off, and in four salts with nearly degenerate d orbitals Fe's Mössbauer splittings were mostly 1.6 to 3 times too large."}, "notes": ["The gradients are for atoms at rest. Vzz is the tensor's principal value of largest size. A coupling is the size of eQVzz/h, for the isotope's tabulated quadrupole moment Q (Stone, IAEA, INDC(NDS)-0833, 2021). A site's number counts its element's sites in the structure's order.", "Spin–orbit coupling is left out, which can move the gradients at and beside Gd. In our tests it moved some heavy elements' by next to nothing, and Bi's in Bi₂Se₃ by over half.", "The gradient at Gd is less sure than the known error says: in our tests on three metals, Gd's was 0.4 to 1.6 times the measured one.", "The gradients are those of the magnetic state, whose order, uneven filling of the orbitals or slight distortion can give a site a gradient or an asymmetry that the structure's symmetry forbids. Where it makes a site's atoms differ, the largest is given. An NQR line leaves out the hyperfine field of that order, which would split it.", "The remaining notes are on the crystal's structure and ground state.", "The gap in r²SCAN+rVV10 is typically 20 to 30% too narrow, by our tests.", "r²SCAN+rVV10 can choose the wrong magnetic order, or give one to a crystal that really has none."], "caution": "The crystal's structure or ground state is in some doubt; see the notes after the results.", "values": {"sites": {"K": {"Vzz_1e21_V_per_m2": 0.87, "asymmetry": 0.27, "Vzz_axis": "at 52° to its shortest bond (to S)", "isotope": "39K", "quadrupole_coupling_size_MHz": 1.27, "highest_NQR_line_MHz": 0.641}, "Gd": {"Vzz_1e21_V_per_m2": -7.85, "asymmetry": 0.65, "isotope": "155Gd", "quadrupole_coupling_size_MHz": 241, "highest_NQR_line_MHz": 129}, "Ge": {"Vzz_1e21_V_per_m2": -2.9, "asymmetry": 0.71, "isotope": "73Ge", "quadrupole_coupling_size_MHz": 13.7, "highest_NQR_line_MHz": 2.19}, "S1": {"Vzz_1e21_V_per_m2": 14.7, "asymmetry": 0.18, "isotope": "33S", "quadrupole_coupling_size_MHz": 24.7, "highest_NQR_line_MHz": 12.4}, "S2": {"Vzz_1e21_V_per_m2": 12.3, "asymmetry": 0.27, "isotope": "33S", "quadrupole_coupling_size_MHz": 20.6, "highest_NQR_line_MHz": 10.4}, "S3": {"Vzz_1e21_V_per_m2": 12.1, "asymmetry": 0.1, "isotope": "33S", "quadrupole_coupling_size_MHz": 20.2, "highest_NQR_line_MHz": 10.1}, "S4": {"Vzz_1e21_V_per_m2": 12.8, "asymmetry": 0.07, "isotope": "33S", "quadrupole_coupling_size_MHz": 21.5, "highest_NQR_line_MHz": 10.8}}}, "structure": {"cell": {"a": 6.497, "b": 6.655, "c": 8.528, "beta": 107.82}, "sites": [["K", "2a", 0.2378, 0, 0.437], ["Gd", "2a", 0.2701, 0.0151, 0.9472], ["Ge", "2a", 0.2788, 0.4811, 0.1794], ["S", "2a", 0.0785, 0.4787, 0.3428], ["S", "2a", 0.0707, 0.4206, 0.9252], ["S", "2a", 0.4726, 0.7418, 0.7749], ["S", "2a", 0.4847, 0.7519, 0.2085]], "relaxed_in": "r²SCAN+rVV10", "starting_structure": "a calculated one from the Materials Project"}, "ground_state": {"method": "r²SCAN+rVV10", "program": "dft", "energy_above_hull_meV_per_atom": 0, "magnetic_order": "antiferromagnetic", "kind_of_order_is_decided_in_this_method": false}, "notes_on_the_results": {"notes": ["The remaining notes are on the crystal's structure and ground state.", "The magnetic order is undecided, since the lowest states are too close to rank with confidence.", "The gap depends on the order: in r²SCAN+rVV10 and on the same k-points, another state, with a net moment of 7.0 μB per formula unit, has a gap that is 0.08 eV narrower."]}, "run_times": {"this_property": ["r²SCAN+rVV10 single point with electric field gradients (14 atoms, 120 k-points, spin-polarised): 85 s on 16 vCPUs (AMD EPYC)."]}}